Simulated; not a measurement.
{"formula": "Be3N2", "space_group": "P6_3/mmc", "property": "band gap", "method": {"name": "HSE06, without phonons or spin–orbit coupling, but for the values that name the coupling", "program": "dft", "known_error": "In our tests on crystals other than halides to which it gave 4 to 6 eV, HSE06 missed 14 measured band gaps by 0.4 eV on average, nearly always too narrow, and 28 edges of absorption by as much, either way."}, "notes": ["The remaining notes are on the crystal's structure and ground state.", "A real form can lie above another if it is made at high pressure or temperature. DFT can also misrank two forms, as r²SCAN puts rutile above anatase, and hcp Co above bcc."], "caution": "The crystal's structure or ground state is in some doubt; see the notes after the results.", "values": {"band_gap_eV": 4.64, "gap_type": "indirect", "valence_top_at": "Γ", "conduction_bottom_at": "M", "least_direct_gap_eV": 6.16, "least_direct_gap_at": "M", "band_gap_with_spin_orbit_eV": 4.64}, "measured": ["Measured on Be3N2 (Ia-3): band gap 3.8 eV (film, ellipsometry)."], "structure": {"cell": {"a": 2.836, "c": 9.727}, "sites": [["Be", "2b", 0, 0, 0.25], ["Be", "4f", "1/3", "2/3", 0.0782], ["N", "2a", 0, 0, 0], ["N", "2c", "1/3", "2/3", 0.25]], "relaxed_in": "r²SCAN", "starting_structure": "a calculated one from the Materials Project"}, "ground_state": {"method": "r²SCAN", "program": "dft", "energy_above_hull_meV_per_atom": 31, "band_gap_eV": 4.01, "magnetic_order": "none"}, "notes_on_the_results": {"notes": ["Spin–orbit coupling doesn't change the gap in r²SCAN on this structure, and so is taken not to change HSE06's.", "The remaining notes are on the crystal's structure and ground state.", "The crystal lies 31 meV per atom above another structure of this formula, a measured one (COD 7222775) in space group Ia-3."]}, "run_times": {"this_property": ["HSE06 single point with band energies (10 atoms, 98 k-points, bands at 1 k-point): 5 s on 16 vCPUs (AMD EPYC).", "r²SCAN+SOC single point with band energies (10 atoms, 192 k-points, with a search for the band edges over many further k-points): 4 s on 16 vCPUs (AMD EPYC).", "Together these used 2.4 vCPU-minutes.", "Of these, the runs added for a study of the band edges with spin–orbit coupling (methods run: r²SCAN+SOC) used 64 vCPU-seconds.", "A calculation may also rest on runs that weren't added for it."]}}